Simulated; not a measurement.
{"formula": "Ca2La3Sb3", "space_group": "P6_3/mcm", "property": "a calculation that gave no result", "of": {"calculation": "magnetocrystalline anisotropy", "settings": {"functional": "r2SCAN", "self-consistent": false}}, "method": {"name": "magnetocrystalline anisotropy, for the crystal as relaxed in r²SCAN+rVV10", "program": "dft"}, "notes": ["The remaining notes are on the crystal's structure and ground state.", "r²SCAN+rVV10 can give a metal moments that are too large, or that the real one lacks, and can choose the wrong order."], "structure": {"cell": {"a": 9.337, "c": 6.698}, "sites": [["Ca", "4d", "1/3", "2/3", 0], ["La", "6g", 0.2498, 0, 0.25], ["Sb", "6g", 0.6083, 0, 0.25]], "relaxed_in": "r²SCAN+rVV10", "starting_structure": "a calculated one from the Alexandria database"}, "ground_state": {"method": "r²SCAN+rVV10", "program": "dft", "energy_above_hull_meV_per_atom": 58, "magnetic_order": "ferromagnetic"}, "notes_on_the_results": {"notes": ["The anisotropy is not settled, since the spins' response to spin–orbit coupling could not be solved."]}, "run_times": {"this_calculation": ["r²SCAN single point with force-theorem magnetic anisotropy, stopped by an error (16 atoms, 96 k-points, spin-polarised): 2.3 min on 16 vCPUs (Intel Xeon)."]}}